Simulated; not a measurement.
{"material": "amorphous Ge₀.₈Mg₀.₂O₁.₈ on 4H-SiC", "family": "amorphous insulators on GaN and silicon carbide", "design": {"channel": "4H-SiC", "host": "Ge", "guest": "Mg", "share": 0.2, "nitrogen": 0}, "what": "one periodic stack of amorphous Ge₀.₈Mg₀.₂O₁.₈ and 4H-SiC(0001), with two interfaces", "formula": "Mg8C120Ge32H24O84Si120", "method": "Quenched from the melt with the learned potential PET-MAD, and partly relaxed in r²SCAN with the channel's inner planes held. The barriers use this stack's line-up, HSE06 edges for the channel, and dielectric-dependent PBE0 edges for the vibrating glass. The channel is two mirrored halves, whose backs are capped with hydrogen and face each other across a gap.", "check_against_measurements": {"summary": "Barriers for holes were compared with 18 photoemission values from three groups, mostly of simple oxides on GaN. A change of insulator within one group's values was 0.63 eV off, against 1.03 eV for predicting no change, but among the metal oxides alone it was hardly better than predicting no change. Barriers for electrons failed the same check (1.6 eV off, no better than no change), and oxynitrides, the interface's own dipole and the other properties are unchecked.", "properties": {"barrier for holes": {"bar": "missed, with an error in a change of 0.63 eV, where 0.5 was allowed and predicting no change gives 1.03", "least_change_taken_as_resolved": "0.65 eV"}}, "failed": {"barrier for electrons": "an error in a change of 1.63 eV, against a bar of 0.50 and 1.60 for predicting no change"}}, "known_limit": "Against 12 measured cases on GaN and SiC, ten of this method's conduction edges were within about 0.8 eV, as often high as low. MgO's was about 3 eV too low, and that of an oxide of Al and Ti 1.5 eV too high. So a change in the barrier for electrons between insulators was no better than predicting none.", "caveats": ["By our own rule, a cell is partly crystallised if its cations' strongest Bragg peak is over half a perfect crystal's. Glassy ones have 0.15 to 0.4 of it, and some lie between.", "The hybrid's gaps of these glasses can miss those of real films by about 2 eV either way. Silica's is 9.9 eV against a measured 8.9 (Afanas'ev and Stesmans, 2000), and MgO's barriers on GaN are 2.3 eV for holes and 0.1 for electrons, against a measured 1.2 and 2.8 (Supardan and colleagues, 2019)."], "quench_ps": 14.1, "partly_crystallised": false, "strongest_bragg_peak_of_the_cations": 0.177, "barriers_ev": {"electrons": 0.101, "holes": 2.849}, "r2scan_gap_at_one_k_point_ev": 2.171, "largest_force_left_ev_angstrom": 0.088, "structure_from_learned_potential": {"lattice_angstrom": [[9.228, 5.328, 0.0], [-9.228, 5.328, 0.0], [0.0, 0.0, 45.407]], "sites_fractional": [["Si", 0.0007, 0.5082, 0.603], ["Si", 0.1662, 0.8361, 0.6025], ["Si", 0.0005, 0.003, 0.6038], ["Si", 0.1682, 0.339, 0.6035], ["Si", 0.3303, 0.6764, 0.6041], ["Si", 0.3331, 0.1696, 0.6039], ["Si", 0.5048, 0.5095, 0.6053], ["Si", 0.6663, 0.8371, 0.6036], ["Si", 0.5015, 0.0103, 0.6048], ["Si", 0.6753, 0.342, 0.6034], ["Si", 0.8335, 0.6738, 0.6047], ["Si", 0.8372, 0.1714, 0.6038], ["C", 0.1659, 0.671, 0.5882], ["C", 0.3342, 0.0046, 0.5897], ["C", 0.1674, 0.1706, 0.59], ["C", 0.3356, 0.507, 0.5914], ["C", 0.5009, 0.8413, 0.5908], ["C", 0.5026, 0.3388, 0.5916], ["C", 0.6669, 0.6716, 0.5895], ["C", 0.8343, 0.0033, 0.5901], ["C", 0.6706, 0.172, 0.5902], ["C", 0.8352, 0.508, 0.5893], ["C", 0.0005, 0.8387, 0.5898], ["C", 0.0013, 0.3391, 0.5899], ["Si", 0.1664, 0.6671, 0.5476], ["Si", 0.3335, 0.0006, 0.5482], ["Si", 0.1666, 0.1669, 0.5483], ["Si", 0.3339, 0.5014, 0.5489], ["Si", 0.4999, 0.8348, 0.5487], ["Si", 0.5005, 0.3346, 0.5489], ["Si", 0.6665, 0.6672, 0.5483], ["Si", 0.8334, 0.0002, 0.5483], ["Si", 0.6674, 0.1673, 0.5484], ["Si", 0.8336, 0.5016, 0.5481], ["Si", 0.9997, 0.8342, 0.5482], ["Si", 0.0001, 0.3343, 0.5483], ["C", 0.1667, 0.5, 0.5343], ["C", 0.3333, 0.8333, 0.5343], ["C", 0.1667, 1.0, 0.5343], ["C", 0.3333, 0.3333, 0.5343], ["C", 0.5, 0.6667, 0.5343], ["C", 0.5, 0.1667, 0.5343], ["C", 0.6667, 0.5, 0.5343], ["C", 0.8333, 0.8333, 0.5343], ["C", 0.6667, 1.0, 0.5343], ["C", 0.8333, 0.3333, 0.5343], ["C", 0.0, 0.6667, 0.5343], ["C", 0.0, 0.1667, 0.5343], ["Si", 0.1667, 0.5, 0.4926], ["Si", 0.3333, 0.8333, 0.4926], ["Si", 0.1667, 1.0, 0.4926], ["Si", 0.3333, 0.3333, 0.4926], ["Si", 0.5, 0.6667, 0.4926], ["Si", 0.5, 0.1667, 0.4926], ["Si", 0.6667, 0.5, 0.4926], ["Si", 0.8333, 0.8333, 0.4926], ["Si", 0.6667, 1.0, 0.4926], ["Si", 0.8333, 0.3333, 0.4926], ["Si", 0.0, 0.6667, 0.4926], ["Si", 0.0, 0.1667, 0.4926], ["C", 0.1667, 0.6667, 0.4787], ["C", 0.3333, 0.0, 0.4787], ["C", 0.1667, 0.1667, 0.4787], ["C", 0.3333, 0.5, 0.4787], ["C", 0.5, 0.8333, 0.4787], ["C", 0.5, 0.3333, 0.4787], ["C", 0.6667, 0.6667, 0.4787], ["C", 0.8333, 0.0, 0.4787], ["C", 0.6667, 0.1667, 0.4787], ["C", 0.8333, 0.5, 0.4787], ["C", 0.0, 0.8333, 0.4787], ["C", 0.0, 0.3333, 0.4787], ["Si", 0.1667, 0.6667, 0.4372], ["Si", 0.3333, 0.0, 0.4372], ["Si", 0.1667, 0.1667, 0.4372], ["Si", 0.3333, 0.5, 0.4372], ["Si", 0.5, 0.8333, 0.4372], ["Si", 0.5, 0.3333, 0.4372], ["Si", 0.6667, 0.6667, 0.4372], ["Si", 0.8333, 0.0, 0.4372], ["Si", 0.6667, 0.1667, 0.4372], ["Si", 0.8333, 0.5, 0.4372], ["Si", 0.0, 0.8333, 0.4372], ["Si", 0.0, 0.3333, 0.4372], ["C", 1.0, 0.5, 0.4234], ["C", 0.1667, 0.8333, 0.4234], ["C", 0.0, 0.0, 0.4234], ["C", 0.1667, 0.3333, 0.4234], ["C", 0.3333, 0.6667, 0.4234], ["C", 0.3333, 0.1667, 0.4234], ["C", 0.5, 0.5, 0.4234], ["C", 0.6667, 0.8333, 0.4234], ["C", 0.5, 1.0, 0.4234], ["C", 0.6667, 0.3333, 0.4234], ["C", 0.8333, 0.6667, 0.4234], ["C", 0.8333, 0.1667, 0.4234], ["Si", 1.0, 0.5, 0.3817], ["Si", 0.1667, 0.8333, 0.3817], ["Si", 0.0, 0.0, 0.3817], ["Si", 0.1667, 0.3333, 0.3817], ["Si", 0.3333, 0.6667, 0.3817], ["Si", 0.3333, 0.1667, 0.3817], ["Si", 0.5, 0.5, 0.3817], ["Si", 0.6667, 0.8333, 0.3817], ["Si", 0.5, 1.0, 0.3817], ["Si", 0.6667, 0.3333, 0.3817], ["Si", 0.8333, 0.6667, 0.3817], ["Si", 0.8333, 0.1667, 0.3817], ["C", 0.1667, 0.6667, 0.3678], ["C", 0.3333, 0.0, 0.3678], ["C", 0.1667, 0.1667, 0.3678], ["C", 0.3333, 0.5, 0.3678], ["C", 0.5, 0.8333, 0.3678], ["C", 0.5, 0.3333, 0.3678], ["C", 0.6667, 0.6667, 0.3678], ["C", 0.8333, 0.0, 0.3678], ["C", 0.6667, 0.1667, 0.3678], ["C", 0.8333, 0.5, 0.3678], ["C", 0.0, 0.8333, 0.3678], ["C", 0.0, 0.3333, 0.3678], ["H", 0.1667, 0.6667, 0.3443], ["H", 0.3333, 0.0, 0.3443], ["H", 0.1667, 0.1667, 0.3443], ["H", 0.3333, 0.5, 0.3443], ["H", 0.5, 0.8333, 0.3443], ["H", 0.5, 0.3333, 0.3443], ["H", 0.6667, 0.6667, 0.3443], ["H", 0.8333, 0.0, 0.3443], ["H", 0.6667, 0.1667, 0.3443], ["H", 0.8333, 0.5, 0.3443], ["H", 0.0, 0.8333, 0.3443], ["H", 0.0, 0.3333, 0.3443], ["Si", 0.9974, 0.4963, 0.0004], ["Si", 0.1667, 0.8344, 0.0003], ["Si", 0.002, 0.0027, 0.0005], ["Si", 0.161, 0.3286, 0.0005], ["Si", 0.3333, 0.6692, 0.9974], ["Si", 0.3329, 0.1697, 0.9994], ["Si", 0.4985, 0.496, 0.9988], ["Si", 0.6682, 0.8332, 0.0005], ["Si", 0.5064, 0.9984, 0.0], ["Si", 0.6648, 0.3285, 0.0013], ["Si", 0.8391, 0.6702, 0.9985], ["Si", 0.8328, 0.1651, 0.002], ["C", 0.1666, 0.6658, 0.0129], ["C", 0.3369, 0.0019, 0.0122], ["C", 0.1674, 0.1667, 0.0147], ["C", 0.3318, 0.4999, 0.0118], ["C", 0.4993, 0.8295, 0.0139], ["C", 0.4995, 0.3329, 0.014], ["C", 0.6677, 0.6644, 0.012], ["C", 0.8336, 0.9986, 0.0147], ["C", 0.6673, 0.1651, 0.0152], ["C", 0.8322, 0.5004, 0.0132], ["C", 0.0007, 0.8349, 0.014], ["C", 0.9983, 0.3321, 0.0148], ["Si", 0.1672, 0.6665, 0.055], ["Si", 0.3342, 0.0007, 0.0548], ["Si", 0.1669, 0.1666, 0.0557], ["Si", 0.3332, 0.5005, 0.0545], ["Si", 0.4994, 0.8322, 0.0553], ["Si", 0.4995, 0.3333, 0.0554], ["Si", 0.6669, 0.666, 0.0547], ["Si", 0.8333, 0.9996, 0.0558], ["Si", 0.6666, 0.1662, 0.0561], ["Si", 0.8332, 0.5006, 0.0552], ["Si", 0.9999, 0.8335, 0.0554], ["Si", 0.9998, 0.3332, 0.0559], ["C", 0.1667, 0.5, 0.0692], ["C", 0.3333, 0.8333, 0.0692], ["C", 0.1667, 1.0, 0.0692], ["C", 0.3333, 0.3333, 0.0692], ["C", 0.5, 0.6667, 0.0692], ["C", 0.5, 0.1667, 0.0692], ["C", 0.6667, 0.5, 0.0692], ["C", 0.8333, 0.8333, 0.0692], ["C", 0.6667, 1.0, 0.0692], ["C", 0.8333, 0.3333, 0.0692], ["C", 0.0, 0.6667, 0.0692], ["C", 0.0, 0.1667, 0.0692], ["Si", 0.1667, 0.5, 0.1109], ["Si", 0.3333, 0.8333, 0.1109], ["Si", 0.1667, 1.0, 0.1109], ["Si", 0.3333, 0.3333, 0.1109], ["Si", 0.5, 0.6667, 0.1109], ["Si", 0.5, 0.1667, 0.1109], ["Si", 0.6667, 0.5, 0.1109], ["Si", 0.8333, 0.8333, 0.1109], ["Si", 0.6667, 1.0, 0.1109], ["Si", 0.8333, 0.3333, 0.1109], ["Si", 0.0, 0.6667, 0.1109], ["Si", 0.0, 0.1667, 0.1109], ["C", 0.1667, 0.6667, 0.1248], ["C", 0.3333, 0.0, 0.1248], ["C", 0.1667, 0.1667, 0.1248], ["C", 0.3333, 0.5, 0.1248], ["C", 0.5, 0.8333, 0.1248], ["C", 0.5, 0.3333, 0.1248], ["C", 0.6667, 0.6667, 0.1248], ["C", 0.8333, 0.0, 0.1248], ["C", 0.6667, 0.1667, 0.1248], ["C", 0.8333, 0.5, 0.1248], ["C", 0.0, 0.8333, 0.1248], ["C", 0.0, 0.3333, 0.1248], ["Si", 0.1667, 0.6667, 0.1664], ["Si", 0.3333, 0.0, 0.1664], ["Si", 0.1667, 0.1667, 0.1664], ["Si", 0.3333, 0.5, 0.1664], ["Si", 0.5, 0.8333, 0.1664], ["Si", 0.5, 0.3333, 0.1664], ["Si", 0.6667, 0.6667, 0.1664], ["Si", 0.8333, 0.0, 0.1664], ["Si", 0.6667, 0.1667, 0.1664], ["Si", 0.8333, 0.5, 0.1664], ["Si", 0.0, 0.8333, 0.1664], ["Si", 0.0, 0.3333, 0.1664], ["C", 1.0, 0.5, 0.1801], ["C", 0.1667, 0.8333, 0.1801], ["C", 0.0, 0.0, 0.1801], ["C", 0.1667, 0.3333, 0.1801], ["C", 0.3333, 0.6667, 0.1801], ["C", 0.3333, 0.1667, 0.1801], ["C", 0.5, 0.5, 0.1801], ["C", 0.6667, 0.8333, 0.1801], ["C", 0.5, 1.0, 0.1801], ["C", 0.6667, 0.3333, 0.1801], ["C", 0.8333, 0.6667, 0.1801], ["C", 0.8333, 0.1667, 0.1801], ["Si", 1.0, 0.5, 0.2218], ["Si", 0.1667, 0.8333, 0.2218], ["Si", 0.0, 0.0, 0.2218], ["Si", 0.1667, 0.3333, 0.2218], ["Si", 0.3333, 0.6667, 0.2218], ["Si", 0.3333, 0.1667, 0.2218], ["Si", 0.5, 0.5, 0.2218], ["Si", 0.6667, 0.8333, 0.2218], ["Si", 0.5, 1.0, 0.2218], ["Si", 0.6667, 0.3333, 0.2218], ["Si", 0.8333, 0.6667, 0.2218], ["Si", 0.8333, 0.1667, 0.2218], ["C", 0.1667, 0.6667, 0.2357], ["C", 0.3333, 0.0, 0.2357], ["C", 0.1667, 0.1667, 0.2357], ["C", 0.3333, 0.5, 0.2357], ["C", 0.5, 0.8333, 0.2357], ["C", 0.5, 0.3333, 0.2357], ["C", 0.6667, 0.6667, 0.2357], ["C", 0.8333, 0.0, 0.2357], ["C", 0.6667, 0.1667, 0.2357], ["C", 0.8333, 0.5, 0.2357], ["C", 0.0, 0.8333, 0.2357], ["C", 0.0, 0.3333, 0.2357], ["H", 0.1667, 0.6667, 0.2593], ["H", 0.3333, 0.0, 0.2593], ["H", 0.1667, 0.1667, 0.2593], ["H", 0.3333, 0.5, 0.2593], ["H", 0.5, 0.8333, 0.2593], ["H", 0.5, 0.3333, 0.2593], ["H", 0.6667, 0.6667, 0.2593], ["H", 0.8333, 0.0, 0.2593], ["H", 0.6667, 0.1667, 0.2593], ["H", 0.8333, 0.5, 0.2593], ["H", 0.0, 0.8333, 0.2593], ["H", 0.0, 0.3333, 0.2593], ["Ge", 0.6839, 0.9975, 0.943], ["Ge", 0.6327, 0.9043, 0.7666], ["O", 0.0866, 0.1869, 0.7529], ["O", 0.8311, 0.2574, 0.7591], ["O", 0.5475, 0.8299, 0.9168], ["O", 0.2428, 0.6765, 0.7803], ["O", 0.3855, 0.4679, 0.9129], ["O", 0.0783, 0.7417, 0.6884], ["O", 0.1544, 0.3444, 0.8616], ["O", 0.07, 0.9009, 0.9104], ["Ge", 0.789, 0.2342, 0.8333], ["Ge", 0.3646, 0.3211, 0.9366], ["O", 0.6221, 0.1639, 0.8155], ["O", 0.9873, 0.4839, 0.9651], ["O", 0.8174, 0.0061, 0.7667], ["O", 0.8462, 0.7519, 0.7494], ["O", 0.3158, 0.2376, 0.7127], ["O", 0.3351, 0.6771, 0.9606], ["O", 0.5171, 0.5265, 0.6418], ["Ge", 0.7772, 0.7642, 0.8697], ["O", 0.4783, 0.6803, 0.6886], ["Ge", 0.3207, 0.824, 0.8347], ["O", 0.0291, 0.3536, 0.9154], ["O", 0.3261, 0.89, 0.9141], ["O", 0.3488, 0.6743, 0.8354], ["O", 0.7118, 0.728, 0.8044], ["Ge", 0.1269, 0.1452, 0.7183], ["O", 0.0805, 0.9669, 0.7065], ["O", 0.5867, 0.7671, 0.7413], ["Mg", 0.9723, 0.1271, 0.8548], ["Ge", 0.0183, 0.7747, 0.9394], ["O", 0.8291, 0.6863, 0.6398], ["O", 0.0029, 0.5236, 0.639], ["O", 0.6368, 0.307, 0.7412], ["O", 0.8328, 0.1558, 0.9657], ["O", 0.8578, 0.6868, 0.9617], ["Ge", 0.1979, 0.8848, 0.7116], ["O", 0.9418, 0.6801, 0.8006], ["O", 0.797, 0.1442, 0.8643], ["O", 0.5402, 0.8389, 0.8001], ["Ge", 0.9653, 0.4677, 0.9272], ["O", 0.159, 0.3249, 0.6396], ["O", 0.3548, 0.9922, 0.6916], ["O", 0.1574, 0.8266, 0.6384], ["O", 0.5413, 0.2722, 0.6853], ["Mg", 0.624, 0.9735, 0.8798], ["O", 0.6634, 0.836, 0.6399], ["O", 0.6619, 0.4335, 0.7998], ["Ge", 0.4672, 0.1468, 0.8495], ["O", 0.2732, 0.5088, 0.7357], ["O", 0.4322, 0.5039, 0.8144], ["O", 0.6401, 0.1064, 0.9166], ["Ge", 0.7314, 0.3638, 0.6761], ["O", 0.3138, 0.6936, 0.6391], ["O", 0.4945, 0.4877, 0.9623], ["O", 0.8068, 0.2716, 0.6958], ["O", 0.1415, 0.3101, 0.9649], ["Mg", 0.5866, 0.6655, 0.9332], ["Ge", 0.818, 0.5387, 0.822], ["Ge", 0.2128, 0.9107, 0.888], ["O", 0.5329, 0.9947, 0.9649], ["O", 0.0078, 0.0114, 0.9645], ["Ge", 0.3289, 0.8518, 0.7648], ["O", 0.403, 0.2747, 0.7684], ["O", 0.0351, 0.6472, 0.9169], ["O", 0.5212, 0.9832, 0.7582], ["Ge", 0.4273, 0.1154, 0.6636], ["O", 0.8904, 0.4275, 0.8316], ["O", 0.3164, 0.9208, 0.8027], ["Mg", 0.2168, 0.4654, 0.8254], ["O", 0.7185, 0.6676, 0.9032], ["O", 0.3018, 0.7768, 0.7255], ["O", 0.5048, 0.0377, 0.6407], ["O", 0.2312, 0.9363, 0.7506], ["O", 0.3315, 0.1847, 0.9634], ["O", 0.0283, 0.9708, 0.7958], ["Ge", 0.3196, 0.6339, 0.7068], ["Ge", 0.6045, 0.6866, 0.6632], ["O", 0.6732, 0.8381, 0.9642], ["Ge", 0.0126, 0.1528, 0.9411], ["Ge", 0.486, 0.3281, 0.7305], ["Ge", 0.1464, 0.5188, 0.759], ["O", 0.9079, 0.179, 0.8142], ["O", 0.8541, 0.1712, 0.6402], ["Ge", 0.2065, 0.4141, 0.8977], ["O", 0.8045, 0.5047, 0.702], ["O", 0.2558, 0.6051, 0.8993], ["Ge", 0.3539, 0.748, 0.9239], ["O", 0.8478, 0.0363, 0.9209], ["O", 0.4668, 0.9718, 0.8546], ["Mg", 0.2308, 0.0514, 0.7892], ["O", 0.172, 0.7899, 0.8576], ["O", 0.1746, 0.2226, 0.9168], ["O", 0.0253, 0.1853, 0.6934], ["O", 0.3258, 0.1616, 0.6403], ["Ge", 0.6284, 0.2524, 0.9299], ["O", 0.5068, 0.3073, 0.9169], ["O", 0.9204, 0.9278, 0.8619], ["Ge", 0.8863, 0.804, 0.7874], ["Ge", 0.9486, 0.1962, 0.7749], ["Mg", 0.9554, 0.8202, 0.6699], ["Ge", 0.4774, 0.3714, 0.8017], ["Ge", 0.1492, 0.6687, 0.6583], ["O", 0.1688, 0.5564, 0.6847], ["Ge", 0.5471, 0.7052, 0.8215], ["O", 0.6977, 0.3473, 0.6389], ["O", 0.6165, 0.7702, 0.8576], ["O", 0.0022, 0.5229, 0.7416], ["Mg", 0.6724, 0.4659, 0.8882], ["O", 0.6159, 0.2941, 0.8638], ["O", 0.1035, 0.3887, 0.7868], ["Ge", 0.0083, 0.1764, 0.6557], ["O", 0.7871, 0.4026, 0.9143], ["O", 0.9998, 0.0118, 0.6412], ["O", 0.5521, 0.5123, 0.7288], ["O", 0.1613, 0.8355, 0.9646], ["Ge", 0.8338, 0.3816, 0.7281], ["O", 0.3104, 0.0857, 0.8735], ["O", 0.747, 0.7408, 0.6905], ["O", 0.6596, 0.3119, 0.9659], ["Ge", 0.6911, 0.6917, 0.7281], ["O", 0.7713, 0.6015, 0.8539], ["O", 0.3796, 0.2058, 0.8218], ["Mg", 0.6291, 0.1883, 0.7737]]}, "structure_after_r2scan": {"lattice_angstrom": [[9.228, 5.328, 0.0], [-9.228, 5.328, 0.0], [0.0, 0.0, 45.407]], "sites_fractional": [["Si", 0.9994, 0.5039, 0.6027], ["Si", 0.1636, 0.832, 0.6027], ["Si", 1.0, 0.0006, 0.6034], ["Si", 0.1674, 0.3359, 0.6034], ["Si", 0.3307, 0.6741, 0.6037], ["Si", 0.3329, 0.1665, 0.6041], ["Si", 0.5034, 0.5053, 0.6048], ["Si", 0.6659, 0.8346, 0.6034], ["Si", 0.5014, 0.0068, 0.6042], ["Si", 0.6734, 0.3383, 0.6031], ["Si", 0.83, 0.6705, 0.6042], ["Si", 0.8369, 0.1683, 0.6036], ["C", 0.165, 0.6681, 0.5883], ["C", 0.3325, 0.0008, 0.59], ["C", 0.1676, 0.1683, 0.5901], ["C", 0.3346, 0.5044, 0.5914], ["C", 0.5009, 0.8387, 0.5905], ["C", 0.5014, 0.3353, 0.5914], ["C", 0.6652, 0.6688, 0.5891], ["C", 0.8337, 0.0008, 0.5899], ["C", 0.6703, 0.1697, 0.5901], ["C", 0.8341, 0.5053, 0.5895], ["C", 0.9989, 0.8355, 0.5899], ["C", 0.0008, 0.3363, 0.5897], ["Si", 0.1662, 0.6667, 0.5476], ["Si", 0.3331, 0.9998, 0.5483], ["Si", 0.1668, 0.1665, 0.5483], ["Si", 0.3336, 0.5009, 0.5488], ["Si", 0.5001, 0.8344, 0.5485], ["Si", 0.5002, 0.3338, 0.5488], ["Si", 0.6662, 0.6668, 0.5481], ["Si", 0.8332, 0.9998, 0.5482], ["Si", 0.6676, 0.1669, 0.5483], ["Si", 0.8334, 0.5013, 0.5481], ["Si", 0.9995, 0.8336, 0.5482], ["Si", 0.0, 0.3339, 0.5482], ["C", 0.1667, 0.5, 0.5343], ["C", 0.3333, 0.8333, 0.5343], ["C", 0.1667, 1.0, 0.5343], ["C", 0.3333, 0.3333, 0.5343], ["C", 0.5, 0.6667, 0.5343], ["C", 0.5, 0.1667, 0.5343], ["C", 0.6667, 0.5, 0.5343], ["C", 0.8333, 0.8333, 0.5343], ["C", 0.6667, 1.0, 0.5343], ["C", 0.8333, 0.3333, 0.5343], ["C", 0.0, 0.6667, 0.5343], ["C", 0.0, 0.1667, 0.5343], ["Si", 0.1667, 0.5, 0.4926], ["Si", 0.3333, 0.8333, 0.4926], ["Si", 0.1667, 1.0, 0.4926], ["Si", 0.3333, 0.3333, 0.4926], ["Si", 0.5, 0.6667, 0.4926], ["Si", 0.5, 0.1667, 0.4926], ["Si", 0.6667, 0.5, 0.4926], ["Si", 0.8333, 0.8333, 0.4926], ["Si", 0.6667, 1.0, 0.4926], ["Si", 0.8333, 0.3333, 0.4926], ["Si", 0.0, 0.6667, 0.4926], ["Si", 0.0, 0.1667, 0.4926], ["C", 0.1667, 0.6667, 0.4787], ["C", 0.3333, 0.0, 0.4787], ["C", 0.1667, 0.1667, 0.4787], ["C", 0.3333, 0.5, 0.4787], ["C", 0.5, 0.8333, 0.4787], ["C", 0.5, 0.3333, 0.4787], ["C", 0.6667, 0.6667, 0.4787], ["C", 0.8333, 0.0, 0.4787], ["C", 0.6667, 0.1667, 0.4787], ["C", 0.8333, 0.5, 0.4787], ["C", 0.0, 0.8333, 0.4787], ["C", 0.0, 0.3333, 0.4787], ["Si", 0.1667, 0.6667, 0.4372], ["Si", 0.3333, 0.0, 0.4372], ["Si", 0.1667, 0.1667, 0.4372], ["Si", 0.3333, 0.5, 0.4372], ["Si", 0.5, 0.8333, 0.4372], ["Si", 0.5, 0.3333, 0.4372], ["Si", 0.6667, 0.6667, 0.4372], ["Si", 0.8333, 0.0, 0.4372], ["Si", 0.6667, 0.1667, 0.4372], ["Si", 0.8333, 0.5, 0.4372], ["Si", 0.0, 0.8333, 0.4372], ["Si", 0.0, 0.3333, 0.4372], ["C", 1.0, 0.5, 0.4234], ["C", 0.1667, 0.8333, 0.4234], ["C", 0.0, 0.0, 0.4234], ["C", 0.1667, 0.3333, 0.4234], ["C", 0.3333, 0.6667, 0.4234], ["C", 0.3333, 0.1667, 0.4234], ["C", 0.5, 0.5, 0.4234], ["C", 0.6667, 0.8333, 0.4234], ["C", 0.5, 1.0, 0.4234], ["C", 0.6667, 0.3333, 0.4234], ["C", 0.8333, 0.6667, 0.4234], ["C", 0.8333, 0.1667, 0.4234], ["Si", 1.0, 0.5, 0.3817], ["Si", 0.1667, 0.8333, 0.3817], ["Si", 0.0, 0.0, 0.3817], ["Si", 0.1667, 0.3333, 0.3817], ["Si", 0.3333, 0.6667, 0.3817], ["Si", 0.3333, 0.1667, 0.3817], ["Si", 0.5, 0.5, 0.3817], ["Si", 0.6667, 0.8333, 0.3817], ["Si", 0.5, 1.0, 0.3817], ["Si", 0.6667, 0.3333, 0.3817], ["Si", 0.8333, 0.6667, 0.3817], ["Si", 0.8333, 0.1667, 0.3817], ["C", 0.1667, 0.6667, 0.3678], ["C", 0.3333, 0.0, 0.3678], ["C", 0.1667, 0.1667, 0.3678], ["C", 0.3333, 0.5, 0.3678], ["C", 0.5, 0.8333, 0.3678], ["C", 0.5, 0.3333, 0.3678], ["C", 0.6667, 0.6667, 0.3678], ["C", 0.8333, 0.0, 0.3678], ["C", 0.6667, 0.1667, 0.3678], ["C", 0.8333, 0.5, 0.3678], ["C", 0.0, 0.8333, 0.3678], ["C", 0.0, 0.3333, 0.3678], ["H", 0.1667, 0.6667, 0.3443], ["H", 0.3333, 0.0, 0.3443], ["H", 0.1667, 0.1667, 0.3443], ["H", 0.3333, 0.5, 0.3443], ["H", 0.5, 0.8333, 0.3443], ["H", 0.5, 0.3333, 0.3443], ["H", 0.6667, 0.6667, 0.3443], ["H", 0.8333, 0.0, 0.3443], ["H", 0.6667, 0.1667, 0.3443], ["H", 0.8333, 0.5, 0.3443], ["H", 0.0, 0.8333, 0.3443], ["H", 0.0, 0.3333, 0.3443], ["Si", 0.9967, 0.4936, 0.0003], ["Si", 0.1648, 0.8307, 0.9999], ["Si", 0.0012, 0.0009, 0.0004], ["Si", 0.1609, 0.327, 0.0005], ["Si", 0.3324, 0.6661, 0.9977], ["Si", 0.3318, 0.1667, 0.9997], ["Si", 0.4974, 0.4931, 0.9988], ["Si", 0.6671, 0.8305, 0.0006], ["Si", 0.5055, 0.9965, 0.9999], ["Si", 0.6641, 0.3264, 0.0014], ["Si", 0.8371, 0.6672, 0.9988], ["Si", 0.8324, 0.1632, 0.0018], ["C", 0.1656, 0.6634, 0.0128], ["C", 0.3352, 0.9985, 0.0118], ["C", 0.1668, 0.1649, 0.0147], ["C", 0.3316, 0.4978, 0.0118], ["C", 0.4986, 0.8279, 0.0138], ["C", 0.499, 0.3306, 0.014], ["C", 0.6664, 0.662, 0.012], ["C", 0.8327, 0.9967, 0.0146], ["C", 0.6667, 0.1633, 0.015], ["C", 0.8318, 0.4982, 0.0131], ["C", 0.9999, 0.8329, 0.0137], ["C", 0.9979, 0.3302, 0.0147], ["Si", 0.1668, 0.6659, 0.0549], ["Si", 0.3338, 0.9999, 0.0547], ["Si", 0.1667, 0.1663, 0.0557], ["Si", 0.333, 0.4999, 0.0546], ["Si", 0.4993, 0.832, 0.0553], ["Si", 0.4995, 0.333, 0.0554], ["Si", 0.6666, 0.6655, 0.0548], ["Si", 0.8332, 0.9994, 0.0557], ["Si", 0.6667, 0.1659, 0.056], ["Si", 0.8331, 0.5001, 0.0552], ["Si", 0.9998, 0.8333, 0.0553], ["Si", 0.9995, 0.3327, 0.0558], ["C", 0.1667, 0.5, 0.0692], ["C", 0.3333, 0.8333, 0.0692], ["C", 0.1667, 1.0, 0.0692], ["C", 0.3333, 0.3333, 0.0692], ["C", 0.5, 0.6667, 0.0692], ["C", 0.5, 0.1667, 0.0692], ["C", 0.6667, 0.5, 0.0692], ["C", 0.8333, 0.8333, 0.0692], ["C", 0.6667, 1.0, 0.0692], ["C", 0.8333, 0.3333, 0.0692], ["C", 0.0, 0.6667, 0.0692], ["C", 0.0, 0.1667, 0.0692], ["Si", 0.1667, 0.5, 0.1109], ["Si", 0.3333, 0.8333, 0.1109], ["Si", 0.1667, 1.0, 0.1109], ["Si", 0.3333, 0.3333, 0.1109], ["Si", 0.5, 0.6667, 0.1109], ["Si", 0.5, 0.1667, 0.1109], ["Si", 0.6667, 0.5, 0.1109], ["Si", 0.8333, 0.8333, 0.1109], ["Si", 0.6667, 1.0, 0.1109], ["Si", 0.8333, 0.3333, 0.1109], ["Si", 0.0, 0.6667, 0.1109], ["Si", 0.0, 0.1667, 0.1109], ["C", 0.1667, 0.6667, 0.1248], ["C", 0.3333, 0.0, 0.1248], ["C", 0.1667, 0.1667, 0.1248], ["C", 0.3333, 0.5, 0.1248], ["C", 0.5, 0.8333, 0.1248], ["C", 0.5, 0.3333, 0.1248], ["C", 0.6667, 0.6667, 0.1248], ["C", 0.8333, 0.0, 0.1248], ["C", 0.6667, 0.1667, 0.1248], ["C", 0.8333, 0.5, 0.1248], ["C", 0.0, 0.8333, 0.1248], ["C", 0.0, 0.3333, 0.1248], ["Si", 0.1667, 0.6667, 0.1664], ["Si", 0.3333, 0.0, 0.1664], ["Si", 0.1667, 0.1667, 0.1664], ["Si", 0.3333, 0.5, 0.1664], ["Si", 0.5, 0.8333, 0.1664], ["Si", 0.5, 0.3333, 0.1664], ["Si", 0.6667, 0.6667, 0.1664], ["Si", 0.8333, 0.0, 0.1664], ["Si", 0.6667, 0.1667, 0.1664], ["Si", 0.8333, 0.5, 0.1664], ["Si", 0.0, 0.8333, 0.1664], ["Si", 0.0, 0.3333, 0.1664], ["C", 1.0, 0.5, 0.1801], ["C", 0.1667, 0.8333, 0.1801], ["C", 0.0, 0.0, 0.1801], ["C", 0.1667, 0.3333, 0.1801], ["C", 0.3333, 0.6667, 0.1801], ["C", 0.3333, 0.1667, 0.1801], ["C", 0.5, 0.5, 0.1801], ["C", 0.6667, 0.8333, 0.1801], ["C", 0.5, 1.0, 0.1801], ["C", 0.6667, 0.3333, 0.1801], ["C", 0.8333, 0.6667, 0.1801], ["C", 0.8333, 0.1667, 0.1801], ["Si", 1.0, 0.5, 0.2218], ["Si", 0.1667, 0.8333, 0.2218], ["Si", 0.0, 0.0, 0.2218], ["Si", 0.1667, 0.3333, 0.2218], ["Si", 0.3333, 0.6667, 0.2218], ["Si", 0.3333, 0.1667, 0.2218], ["Si", 0.5, 0.5, 0.2218], ["Si", 0.6667, 0.8333, 0.2218], ["Si", 0.5, 1.0, 0.2218], ["Si", 0.6667, 0.3333, 0.2218], ["Si", 0.8333, 0.6667, 0.2218], ["Si", 0.8333, 0.1667, 0.2218], ["C", 0.1667, 0.6667, 0.2357], ["C", 0.3333, 0.0, 0.2357], ["C", 0.1667, 0.1667, 0.2357], ["C", 0.3333, 0.5, 0.2357], ["C", 0.5, 0.8333, 0.2357], ["C", 0.5, 0.3333, 0.2357], ["C", 0.6667, 0.6667, 0.2357], ["C", 0.8333, 0.0, 0.2357], ["C", 0.6667, 0.1667, 0.2357], ["C", 0.8333, 0.5, 0.2357], ["C", 0.0, 0.8333, 0.2357], ["C", 0.0, 0.3333, 0.2357], ["H", 0.1667, 0.6667, 0.2593], ["H", 0.3333, 0.0, 0.2593], ["H", 0.1667, 0.1667, 0.2593], ["H", 0.3333, 0.5, 0.2593], ["H", 0.5, 0.8333, 0.2593], ["H", 0.5, 0.3333, 0.2593], ["H", 0.6667, 0.6667, 0.2593], ["H", 0.8333, 0.0, 0.2593], ["H", 0.6667, 0.1667, 0.2593], ["H", 0.8333, 0.5, 0.2593], ["H", 0.0, 0.8333, 0.2593], ["H", 0.0, 0.3333, 0.2593], ["Ge", 0.6821, 0.9881, 0.9429], ["Ge", 0.6385, 0.8752, 0.767], ["O", 0.0944, 0.1565, 0.7524], ["O", 0.844, 0.2331, 0.7559], ["O", 0.5436, 0.814, 0.9161], ["O", 0.2563, 0.6503, 0.7779], ["O", 0.3874, 0.4539, 0.9115], ["O", 0.0788, 0.7207, 0.6884], ["O", 0.1527, 0.3252, 0.8618], ["O", 0.0607, 0.8809, 0.9101], ["Ge", 0.7996, 0.2024, 0.8302], ["Ge", 0.3668, 0.3142, 0.937], ["O", 0.6432, 0.1354, 0.8107], ["O", 0.9868, 0.4797, 0.9647], ["O", 0.8224, 0.9824, 0.766], ["O", 0.8497, 0.716, 0.7486], ["O", 0.3218, 0.2142, 0.7112], ["O", 0.3351, 0.6718, 0.961], ["O", 0.5176, 0.5185, 0.6411], ["Ge", 0.7781, 0.7363, 0.8691], ["O", 0.4947, 0.6734, 0.6876], ["Ge", 0.3191, 0.8028, 0.8338], ["O", 0.0206, 0.3328, 0.9159], ["O", 0.3199, 0.8681, 0.9123], ["O", 0.3442, 0.6528, 0.8352], ["O", 0.7151, 0.6966, 0.8032], ["Ge", 0.134, 0.1264, 0.7167], ["O", 0.0855, 0.9483, 0.7052], ["O", 0.5908, 0.7324, 0.7431], ["Mg", 0.9766, 0.1016, 0.8555], ["Ge", 0.0097, 0.7574, 0.9394], ["O", 0.8183, 0.6822, 0.6397], ["O", 0.0006, 0.5144, 0.6388], ["O", 0.6504, 0.2915, 0.7405], ["O", 0.833, 0.1525, 0.965], ["O", 0.8507, 0.68, 0.9617], ["Ge", 0.2019, 0.8648, 0.7107], ["O", 0.9417, 0.6422, 0.8003], ["O", 0.7972, 0.1136, 0.8623], ["O", 0.5482, 0.813, 0.8007], ["Ge", 0.9606, 0.4519, 0.9271], ["O", 0.1576, 0.3195, 0.6396], ["O", 0.3555, 0.9732, 0.69], ["O", 0.1459, 0.8143, 0.6387], ["O", 0.5479, 0.2538, 0.6863], ["Mg", 0.619, 0.9664, 0.8802], ["O", 0.6639, 0.8306, 0.6396], ["O", 0.6627, 0.4055, 0.8002], ["Ge", 0.4437, 0.1248, 0.8515], ["O", 0.2784, 0.4837, 0.732], ["O", 0.4318, 0.4756, 0.8132], ["O", 0.6342, 0.092, 0.9159], ["Ge", 0.7389, 0.3488, 0.6751], ["O", 0.3162, 0.6956, 0.6387], ["O", 0.4936, 0.482, 0.962], ["O", 0.8155, 0.2562, 0.6938], ["O", 0.1415, 0.3085, 0.9648], ["Mg", 0.5959, 0.6589, 0.9333], ["Ge", 0.818, 0.5047, 0.8226], ["Ge", 0.1983, 0.8824, 0.8877], ["O", 0.5351, 0.9958, 0.9645], ["O", 0.0054, 0.0104, 0.9644], ["Ge", 0.3349, 0.8256, 0.7629], ["O", 0.4134, 0.2542, 0.7661], ["O", 0.0236, 0.63, 0.9162], ["O", 0.5273, 0.9526, 0.7571], ["Ge", 0.4265, 0.1038, 0.6633], ["O", 0.8929, 0.3963, 0.8324], ["O", 0.3155, 0.8908, 0.8007], ["Mg", 0.2136, 0.4438, 0.8247], ["O", 0.7203, 0.6467, 0.9032], ["O", 0.3088, 0.7566, 0.7234], ["O", 0.5081, 0.0332, 0.6401], ["O", 0.2379, 0.9134, 0.7493], ["O", 0.3308, 0.1788, 0.9636], ["O", 0.0296, 0.9343, 0.7945], ["Ge", 0.3301, 0.6161, 0.704], ["Ge", 0.6241, 0.6796, 0.6614], ["O", 0.6705, 0.8322, 0.9642], ["Ge", 0.0068, 0.1516, 0.9416], ["Ge", 0.4971, 0.3057, 0.7275], ["Ge", 0.1566, 0.4945, 0.7564], ["O", 0.9299, 0.1585, 0.8132], ["O", 0.8549, 0.1666, 0.64], ["Ge", 0.2029, 0.3928, 0.898], ["O", 0.8138, 0.4882, 0.701], ["O", 0.2424, 0.5807, 0.9011], ["Ge", 0.3503, 0.7294, 0.9237], ["O", 0.8438, 0.0258, 0.9209], ["O", 0.4612, 0.9605, 0.8532], ["Mg", 0.231, 0.0232, 0.7867], ["O", 0.1681, 0.771, 0.8563], ["O", 0.1715, 0.2134, 0.9175], ["O", 0.0322, 0.1725, 0.6933], ["O", 0.3282, 0.157, 0.6408], ["Ge", 0.6234, 0.2361, 0.9312], ["O", 0.5022, 0.2889, 0.917], ["O", 0.9193, 0.9, 0.8607], ["Ge", 0.8892, 0.7668, 0.7865], ["Ge", 0.9578, 0.1717, 0.7734], ["Mg", 0.9678, 0.8121, 0.6681], ["Ge", 0.4792, 0.3434, 0.8002], ["Ge", 0.1503, 0.656, 0.6579], ["O", 0.1764, 0.5405, 0.6825], ["Ge", 0.5524, 0.674, 0.8203], ["O", 0.6921, 0.3438, 0.6389], ["O", 0.6118, 0.7275, 0.8567], ["O", 0.0124, 0.5035, 0.7403], ["Mg", 0.666, 0.4427, 0.8882], ["O", 0.5973, 0.2756, 0.8617], ["O", 0.1121, 0.3656, 0.7844], ["Ge", 0.0083, 0.1702, 0.6556], ["O", 0.7818, 0.3806, 0.9139], ["O", 0.0003, 0.0071, 0.6409], ["O", 0.5581, 0.488, 0.7237], ["O", 0.1551, 0.8247, 0.964], ["Ge", 0.8445, 0.364, 0.7266], ["O", 0.2885, 0.0611, 0.8741], ["O", 0.7595, 0.7324, 0.6905], ["O", 0.6603, 0.3112, 0.9659], ["Ge", 0.6976, 0.6666, 0.7268], ["O", 0.7773, 0.5744, 0.8544], ["O", 0.3719, 0.1748, 0.8197], ["Mg", 0.6408, 0.1597, 0.7701]]}, "definitions": "The barrier for holes is the channel's valence edge less the insulator's, and that for electrons is the insulator's conduction edge less the channel's. By our own rule, the glass's valence edge passes over one filled level for every 20 anions, which in oxides usually puts it 0.2 to 0.7 eV under the highest, and with nitrogen can put it further. Its conduction edge passes over up to as many empty levels that are spread over fewer than ten atoms.", "run_times": ["r²SCAN and HSE06 on the channel's crystal (8 atoms): 8 s on 16 vCPUs (Intel Xeon).", "melt, quench and vibrations of the glass with PET-MAD, 6 runs (112 atoms): 919 to 2,977 s each on 4 vCPUs (AMD EPYC, Intel Xeon).", "r²SCAN relaxation of the glass in the DFT code, 6 runs (112 atoms): 230 to 579 s each on 16 vCPUs (AMD EPYC, Intel Xeon).", "levels of the glass in the DFT code, once with HSE06 and twice with dielectric-dependent PBE0, 6 runs (112 atoms): 541 to 1,096 s each on 16 vCPUs (Intel Xeon).", "melt and quench of the insulator on the channel with PET-MAD, 10 runs (292 atoms): 1,244 to 2,317 s each on 16 vCPUs (AMD EPYC).", "r²SCAN relaxation of the stack in the DFT code, 10 runs (388 atoms): 283 to 637 s each on 16 vCPUs (AMD EPYC, Intel Xeon)."]}